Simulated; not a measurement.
{"formula": "Ge0.976Zr0.024O2", "space_group": "P4_2/mnm", "property": "random alloy", "of": {"alloy": "Ge1-xZrxO2", "x": 0.024}, "method": {"name": "r²SCAN on a special quasirandom cell of 126 atoms, at 0 K and without the entropy of mixing; the gap is HSE06's without spin–orbit coupling, self-consistent on one k-point, plus what a dense mesh adds in the end members, and with degenerate band edges averaged", "program": "The DFT code, and icet 4.0 for the arrangement", "known_error": "In our tests on 31 oxides and halides of Zn, Cd, Ga, In, Ge, Sn or Sb, HSE06's gap was nearly always narrower than the measured one, by 0.55 eV on average."}, "notes": ["In our tests two codes' mixing energies differed by up to 1.3 meV per atom, which here would be 0.17 eV in the interaction parameter.", "The cell holds a single Zr atom, so it shows an isolated impurity and no clusters.", "The distances are means over each shared site's 6 nearest atoms.", "Our list of phases has no other structure of this formula, so none was compared."], "structure": {"cell": {"a": 4.423, "c": 2.881}, "sites": [[{"Ge": 0.976, "Zr": 0.024}, "2a", 0, 0, 0], ["O", "4f", 0.306, 0.306, 0]], "relaxed_in": "r²SCAN", "starting_structure": "one between the relaxed GeO2 and ZrO2, both begun in the structure of GeO2, which is a measured one from the Crystallography Open Database"}, "values": {"band_gap_eV": 3.74, "band_gap_with_spin_orbit_eV": 3.74, "gap_type": "direct", "valence_top_at": "Γ", "conduction_bottom_at": "Γ", "bowing_at_this_x_eV": 1.64, "end_members_gaps_in_this_structure_eV": {"GeO2": 3.74, "ZrO2": 5.21}, "mixing_energy_meV_per_atom": 10.2, "interaction_parameter_eV_per_shared_site": 1.313, "formation_energy_eV_per_atom": -1.852, "density_g_per_cm3": 6.19, "volume_Å3_per_atom": 9.39, "volume_above_vegards_law_percent": 0.1, "mean_nearest_neighbour_distances_Å": {"Ge–O": 1.89, "Zr–O": 2.04}}, "ground_state": {"method": "r²SCAN", "program": "dft", "energy_above_hull_meV_per_atom": 13}, "notes_on_the_results": {"notes": ["The structure is the supercell's average, in GeO2's symmetry, and the atoms lie up to 0.17 Å from its sites. A learned potential took the relaxation's first steps, and DFT finished it.", "The formation energy is relative to diamond Ge, ω-Zr (lower in r²SCAN than its usual form) and O₂ molecules."]}, "run_times": {"this_property": ["r²SCAN single point, 7 runs (6 atoms): from 2 s (504 k-points) to 12 s (175 k-points, spin-polarised) on 4 vCPUs, summing to 46 s.", "r²SCAN relaxation, 4 runs (6 atoms): from 5 s (160 k-points, 5 steps) to 23 s (54 k-points, 7 steps) on 4 vCPUs, summing to 47 s.", "r²SCAN relaxation (126 atoms, 2×2×2 k-mesh, 4 steps): 7.8 min on 16 vCPUs (AMD EPYC).", "r²SCAN single point with band energies, 6 runs (6 atoms): from 1 s (160 k-points, bands at 3 k-points) to 5 s (160 k-points, bands at 118 k-points) on 4 vCPUs, summing to 17 s.", "r²SCAN single point with band energies (126 atoms, 1 k-point, bands at 1 k-point): 59 s on 16 vCPUs (Intel Xeon).", "The learned potential PET-MAD, first guess at the structure, which DFT may not use (6 atoms): 15 s on 4 vCPUs (Intel Xeon).", "The learned potential PET-MAD, relaxations of the shaken end members, with the choice of their supercell (126 atoms): 53 s on 4 vCPUs (Intel Xeon).", "HSE06 single point with band energies, 4 runs (6 atoms, bands at 4 k-points): from 11 s (64 k-points) to 23 s (21 k-points) on 16 vCPUs, summing to 75 s.", "icet and the learned potential PET-MAD, search for a special quasirandom structure, and its relaxation to start DFT from (126 atoms): 46 s on 4 vCPUs (Intel Xeon).", "r²SCAN+SOC single point with band energies, 2 runs (6 atoms, 21 k-points, bands at 4 k-points): 8 to 9 s each on 4 vCPUs (AMD EPYC).", "HSE06 single point with unfolded bands (126 atoms, 1 k-point, bands at 1 k-point): 12 min on 16 vCPUs (Intel Xeon).", "Together these used 6.2 vCPU-hours.", "Its runs, timed or not, include those on its pure end members."]}}